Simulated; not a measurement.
{"formula": "K6Si2OS6", "space_group": "P2_1/c", "property": "phonon spectrum", "method": {"name": "harmonic phonons by finite displacements in r²SCAN+rVV10", "program": "Our DFT code for the forces and phonopy 4.13 for the interpolation, with our own scripts for the force constants and sums", "known_error": "In our tests of r²SCAN, 11 of 136 crystals with a measured structure had an imaginary mode, and in 7 crystals whose lowest mode was at 20i to 73i cm⁻¹, VASP's lay within 9 cm⁻¹ of it."}, "notes": ["The force constants are from frozen waves at 8 distinct wavevectors, on a superlattice that is at least 16 Å across.", "The LO–TO splitting is from Born charges and ε∞ found by perturbation theory in our DFT code with r²SCAN.", "The optical frequencies at Γ are without the shift of the longitudinal modes.", "The zone's boundary is listed only where a wave doubles the cell.", "The dispersion's lines are in the reciprocal axes of the conventional cell, and run from Γ up to the wave that doubles the primitive cell. A point with * is interpolated, which is least sure for the lowest branches, and can make a real mode imaginary. At ζ = 0 the longitudinal modes have their shift for that direction.", "A negative frequency is an imaginary one.", "Wavevectors q are in the reciprocal axes of the conventional cell.", "The remaining notes are on the crystal's structure and ground state.", "The gap in r²SCAN+rVV10 is typically 20 to 30% too narrow, by our tests."], "caution": "Some of these results are doubtful; see the notes after them.", "structure": {"cell": {"a": 8.623, "b": 11.625, "c": 8.285, "beta": 111.44}, "sites": [["K", "4e", 0.0494, 0.2195, 0.6916], ["K", "4e", 0.2692, 0.5629, 0.2821], ["K", "4e", 0.4954, 0.1707, 0.4892], ["Si", "4e", 0.1851, 0.5106, 0.6508], ["O", "2a", 0, 0, 0], ["S", "4e", 0.1623, 0.0237, 0.3925], ["S", "4e", 0.259, 0.682, 0.6312], ["S", "4e", 0.3313, 0.1161, 0.0885]], "relaxed_in": "r²SCAN+rVV10", "starting_structure": "a calculated one from the Materials Project"}, "values": {"has_imaginary_modes": true, "most_imaginary_frequency_cm-1": -36, "most_imaginary_at": "q = (0, 1/2, 1/2)", "highest_frequency_cm-1": 1094, "optical_frequencies_at_gamma_cm-1": [-31, 9, 32, 44, 50, 54, 61, 62, 67, 74, 77, 82, 82, 83, 83, 86, 88, 88, 92, 95, 98, 101, 102, 104, 108, 109, 111, 112, 112, 113, 114, 116, 121, 123, 124, 127, 128, 130, 130, 130, 132, 135, 140, 143, 146, 152, 157, 158, 160, 172, 174, 174, 175, 193, 194, 196, 197, 209, 216, 217, 218, 252, 254, 257, 258, 266, 266, 321, 322, 332, 335, 382, 382, 425, 426, 526, 530, 531, 536, 537, 537, 548, 568, 629, 630, 1060, 1061], "highest_longitudinal_frequency_at_gamma_cm-1": 1094, "frequencies_at_zone_boundary_cm-1": {"q = (0, 1/2, 1/2)": [-36, -36, -9, -9, 51, 51, 58, 58, 66, 66, 69, 69, 73, 73, 79, 79, 82, 82, 87, 87, 88, 88, 94, 94, 97, 97, 104, 104, 111, 111, 112, 112, 119, 119, 123, 123, 126, 126, 126, 126, 130, 130, 137, 137, 145, 145, 148, 148, 155, 155, 156, 156, 163, 163, 170, 170, 194, 194, 197, 197, 212, 212, 220, 220, 254, 254, 257, 257, 272, 272, 322, 322, 334, 334, 382, 382, 428, 428, 528, 528, 539, 539, 547, 547, 558, 558, 629, 629, 1068, 1068], "q = (1/2, 0, 0)": [-35, -33, -22, -18, 42, 50, 51, 53, 58, 70, 70, 73, 76, 78, 79, 81, 82, 86, 88, 88, 91, 91, 95, 97, 97, 98, 102, 104, 105, 109, 112, 114, 115, 118, 119, 119, 123, 124, 128, 128, 132, 132, 134, 134, 143, 143, 147, 150, 152, 156, 158, 160, 161, 165, 171, 176, 194, 194, 197, 197, 209, 217, 219, 222, 254, 255, 258, 258, 270, 273, 321, 321, 333, 334, 382, 383, 425, 433, 528, 532, 534, 534, 541, 542, 551, 557, 629, 630, 1061, 1088], "q = (1/2, 1/2, 0)": [-34, -34, 3, 3, 47, 47, 56, 56, 59, 59, 62, 62, 71, 71, 79, 79, 86, 86, 88, 88, 94, 94, 98, 98, 103, 103, 105, 105, 108, 108, 110, 110, 117, 117, 121, 121, 124, 124, 126, 126, 129, 129, 137, 137, 144, 144, 146, 146, 154, 154, 159, 159, 160, 160, 174, 174, 194, 194, 198, 198, 211, 211, 221, 221, 254, 254, 258, 258, 271, 271, 321, 321, 334, 334, 382, 382, 427, 427, 530, 530, 532, 532, 549, 549, 552, 552, 629, 629, 1072, 1072], "q = (0, 0, 1/2)": [-32, -32, -11, -11, 45, 45, 57, 57, 59, 59, 72, 72, 76, 76, 80, 80, 82, 82, 85, 85, 95, 95, 101, 101, 101, 101, 103, 103, 107, 107, 108, 108, 114, 114, 121, 121, 124, 124, 127, 127, 133, 133, 137, 137, 143, 143, 149, 149, 155, 155, 156, 156, 163, 163, 171, 171, 195, 195, 196, 196, 211, 211, 220, 220, 254, 254, 257, 257, 272, 272, 322, 322, 334, 334, 382, 382, 428, 428, 532, 532, 539, 539, 547, 547, 554, 554, 629, 629, 1069, 1069], "q = (1/2, 1/2, 1/2)": [-32, -32, 24, 24, 54, 54, 58, 58, 60, 60, 63, 63, 68, 68, 72, 72, 76, 76, 89, 89, 97, 97, 97, 97, 102, 102, 105, 105, 111, 111, 113, 113, 114, 114, 120, 120, 121, 121, 127, 127, 134, 134, 136, 136, 146, 146, 146, 146, 150, 150, 159, 159, 172, 172, 174, 174, 196, 196, 199, 199, 212, 212, 217, 217, 253, 253, 257, 257, 267, 267, 321, 321, 334, 334, 382, 382, 428, 428, 529, 529, 532, 532, 544, 544, 567, 567, 629, 629, 1066, 1066], "q = (1/2, 0, 1/2)": [-25, -25, 17, 17, 51, 51, 54, 54, 61, 61, 71, 71, 72, 72, 76, 76, 80, 80, 85, 85, 90, 90, 97, 97, 98, 98, 104, 104, 113, 113, 114, 114, 115, 115, 118, 118, 124, 124, 125, 125, 132, 132, 137, 137, 145, 145, 145, 145, 152, 152, 161, 161, 171, 171, 175, 175, 197, 197, 199, 199, 212, 212, 217, 217, 253, 253, 257, 257, 267, 267, 322, 322, 334, 334, 382, 382, 428, 428, 528, 528, 534, 534, 549, 549, 563, 563, 629, 629, 1066, 1066], "q = (0, 1/2, 0)": [-22, -22, 28, 28, 40, 40, 47, 47, 56, 56, 63, 63, 64, 64, 81, 81, 85, 85, 85, 85, 92, 92, 97, 97, 100, 100, 102, 102, 109, 109, 111, 111, 119, 119, 120, 120, 121, 121, 128, 128, 132, 132, 135, 135, 140, 140, 150, 150, 157, 157, 163, 163, 174, 174, 175, 175, 193, 193, 197, 197, 212, 212, 219, 219, 254, 254, 257, 257, 266, 266, 321, 321, 334, 334, 382, 382, 426, 426, 527, 527, 537, 537, 542, 542, 574, 574, 630, 630, 1061, 1061]}, "dispersion_cm-1": {"(ζ, 0, 0)": {"ζ = 0": [-31, 0, 0, 0, 10, 32, 44, 50, 54, 61, 62, 68, 74, 77, 82, 83, 83, 84, 86, 89, 92, 94, 95, 98, 101, 102, 106, 108, 109, 111, 112, 113, 114, 116, 121, 123, 123, 124, 127, 129, 130, 130, 130, 133, 140, 140, 143, 146, 157, 157, 158, 160, 172, 173, 175, 187, 193, 194, 197, 198, 209, 216, 217, 218, 252, 255, 257, 258, 266, 273, 321, 322, 332, 335, 382, 382, 425, 433, 530, 531, 533, 536, 537, 537, 548, 569, 629, 630, 1060, 1089], "ζ = 1/4*": [-27, -22, -12, 26, 31, 32, 45, 50, 55, 63, 67, 69, 76, 77, 78, 80, 81, 82, 86, 89, 92, 96, 97, 98, 100, 102, 104, 105, 107, 108, 110, 111, 117, 117, 119, 119, 124, 126, 126, 128, 132, 132, 133, 134, 142, 142, 149, 149, 154, 157, 159, 160, 165, 166, 171, 177, 192, 194, 200, 202, 211, 212, 218, 221, 253, 255, 257, 258, 268, 273, 321, 322, 332, 335, 382, 382, 425, 433, 529, 531, 534, 535, 539, 539, 550, 564, 629, 630, 1060, 1089], "ζ = 1/2": [-35, -33, -22, -18, 42, 50, 51, 53, 58, 70, 70, 73, 76, 78, 79, 81, 82, 86, 88, 88, 91, 91, 95, 97, 97, 98, 102, 104, 105, 109, 112, 114, 115, 118, 119, 119, 123, 124, 128, 128, 132, 132, 134, 134, 143, 143, 147, 150, 152, 156, 158, 160, 161, 165, 171, 176, 194, 194, 197, 197, 209, 217, 219, 222, 254, 255, 258, 258, 270, 273, 321, 321, 333, 334, 382, 383, 425, 433, 528, 532, 534, 534, 541, 542, 551, 557, 629, 630, 1061, 1088]}, "(0, ζ, 0)": {"ζ = 0": [-31, 0, 0, 0, 9, 32, 44, 50, 53, 61, 62, 67, 75, 77, 82, 82, 83, 83, 86, 88, 89, 92, 95, 98, 101, 102, 105, 108, 109, 111, 112, 113, 113, 116, 116, 121, 123, 125, 127, 128, 129, 130, 132, 135, 140, 143, 146, 152, 157, 158, 160, 163, 173, 174, 175, 176, 193, 194, 196, 199, 209, 216, 217, 220, 252, 255, 257, 258, 266, 266, 321, 322, 334, 335, 382, 382, 425, 426, 526, 530, 536, 536, 537, 548, 568, 578, 629, 630, 1060, 1061], "ζ = 1/4*": [-28, -12, 17, 21, 31, 33, 45, 50, 54, 55, 60, 64, 71, 80, 81, 82, 82, 83, 87, 88, 90, 92, 97, 98, 100, 101, 103, 105, 107, 109, 111, 113, 114, 117, 118, 121, 121, 123, 127, 129, 130, 133, 134, 135, 140, 143, 144, 153, 156, 159, 159, 164, 173, 175, 175, 175, 193, 194, 196, 198, 210, 215, 218, 220, 253, 254, 257, 258, 266, 266, 321, 322, 334, 335, 382, 382, 425, 426, 526, 529, 537, 537, 539, 546, 570, 577, 629, 630, 1060, 1061], "ζ = 1/2": [-22, -22, 28, 28, 40, 40, 47, 47, 56, 56, 63, 63, 64, 64, 81, 81, 85, 85, 85, 85, 92, 92, 97, 97, 100, 100, 102, 102, 109, 109, 111, 111, 119, 119, 120, 120, 121, 121, 128, 128, 132, 132, 135, 135, 140, 140, 150, 150, 157, 157, 163, 163, 174, 174, 175, 175, 193, 193, 197, 197, 212, 212, 219, 219, 254, 254, 257, 257, 266, 266, 321, 321, 334, 334, 382, 382, 426, 426, 527, 527, 537, 537, 542, 542, 574, 574, 630, 630, 1061, 1061]}, "(0, 0, ζ)": {"ζ = 0": [-31, 0, 0, 0, 27, 32, 44, 50, 56, 61, 62, 70, 74, 77, 82, 83, 83, 83, 86, 89, 89, 92, 95, 98, 101, 102, 105, 108, 109, 111, 112, 113, 113, 114, 116, 121, 123, 124, 127, 129, 129, 130, 130, 132, 136, 140, 143, 146, 156, 157, 158, 160, 172, 173, 175, 181, 193, 194, 197, 209, 212, 216, 217, 218, 252, 255, 257, 258, 266, 272, 322, 322, 332, 335, 382, 382, 425, 429, 530, 531, 536, 537, 537, 548, 550, 568, 629, 630, 1060, 1078], "ζ = 1/4*": [-32, -20, 13, 28, 29, 41, 50, 53, 54, 65, 67, 71, 76, 78, 78, 79, 81, 83, 84, 88, 90, 96, 96, 98, 99, 104, 104, 104, 107, 108, 109, 111, 112, 118, 118, 121, 122, 124, 125, 130, 131, 132, 134, 135, 141, 142, 149, 149, 155, 156, 158, 159, 163, 172, 173, 174, 192, 193, 200, 203, 210, 215, 218, 221, 253, 254, 257, 257, 268, 274, 322, 322, 333, 335, 382, 382, 426, 429, 531, 531, 538, 538, 540, 550, 550, 563, 629, 629, 1063, 1075], "ζ = 1/2": [-32, -32, -11, -11, 45, 45, 57, 57, 59, 59, 72, 72, 76, 76, 80, 80, 82, 82, 85, 85, 95, 95, 101, 101, 101, 101, 103, 103, 107, 107, 108, 108, 114, 114, 121, 121, 124, 124, 127, 127, 133, 133, 137, 137, 143, 143, 149, 149, 155, 155, 156, 156, 163, 163, 171, 171, 195, 195, 196, 196, 211, 211, 220, 220, 254, 254, 257, 257, 272, 272, 322, 322, 334, 334, 382, 382, 428, 428, 532, 532, 539, 539, 547, 547, 554, 554, 629, 629, 1069, 1069]}}, "density_of_states": {"bin_width_cm-1": 100, "percent_of_modes": [25, 38, 12, 7, 2, 9, 2, 0, 0, 0, 2], "percent_imaginary": 2.9}, "mean_frequency_cm-1": null, "zero_point_energy_meV_per_atom": null, "vibrational_entropy_J_per_K_mol_atoms": null, "isochoric_heat_capacity_J_per_K_mol_atoms": null}, "ground_state": {"method": "r²SCAN+rVV10", "program": "our DFT code", "energy_above_hull_meV_per_atom": 0, "magnetic_order": "none"}, "notes_on_the_results": {"notes": ["There are imaginary modes at 8 of the 8 wavevectors that were calculated. The lowest calculated mode is 36i cm⁻¹ at q = (0, 1/2, 1/2). It has 48% of its kinetic energy on S, 29% on O and 18% on K. O moves furthest. So the crystal would distort at 0 K, unless zero-point motion prevents it. Heat can make such a structure stable, which harmonic phonons can't show.", "The sums over the modes don't count as values, since they need every mode to be real. With every imaginary mode, which is 2.9% of all, taken as a real one of the same size, the sums over the zone give a mean frequency of 219 cm⁻¹, a zero-point energy of 40.7 meV per atom, and at 298 K an entropy of 33.9 and a heat capacity of 22.0 J/(K·mol of atoms). The lowest gap in the spectrum runs from 222 to 252 cm⁻¹."]}, "run_times": {"this_property": ["Our DFT code, r²SCAN+rVV10 single point, 213 runs: from 12 s (30 atoms, 24 k-points) to 63 s (60 atoms, 12 k-points) on 16 vCPUs, summing to 1.8 h.", "Our DFT code, r²SCAN DFPT permittivity and Born charges with their ground state (30 atoms, 12 k-points, further k-points of its own for the field's response): 38 s on 16 vCPUs (Intel Xeon).", "phonopy, phonon spectrum and thermal properties from given force constants (30 atoms): 9 s on 4 vCPUs (AMD EPYC).", "phonopy, phonon density of states from given force constants (30 atoms): 3 s on 4 vCPUs (AMD EPYC).", "phonopy, phonon dispersion from given force constants (30 atoms): 2 s on 4 vCPUs (AMD EPYC).", "Together these used 28 vCPU-hours."]}}